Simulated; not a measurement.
{"formula": "BiZn2O2(PO4)", "space_group": "Pnma", "property": "refractive index and optical absorption", "method": {"name": "r²SCAN by independent particles, moved to HSE06's gap, without excitons, local fields, phonons or spin–orbit coupling", "program": "dft", "known_error": "In our tests on 54 crystals with direct gaps over 1.2 eV, it missed the refractive index measured below the gap by 3% on average, while Abbe numbers were about a quarter too high, and absorption near the edge was often only half the measured."}, "notes": ["If p, d or f levels of Bi form a band edge, spin–orbit coupling mixes them, which can brighten a weak or forbidden transition, though not one that parity forbids, and can shrink the spread between polarisations.", "The onsets share the error of HSE06's gap. In our tests on 56 compounds of Tl, Pb or Bi, HSE06 without spin–orbit coupling missed the measured gap by 0.5 eV on average, and was usually too wide.", "Coordinates of k are in the reciprocal axes of the conventional cell.", "The remaining notes are on the crystal's structure and ground state.", "With spin–orbit coupling a gap in r²SCAN is usually too narrow, so it needn't be nearer the real one than the gap without."], "caution": "Some of these results are doubtful; see the notes after them.", "structure": {"cell": {"a": 11.909, "b": 5.282, "c": 7.805}, "sites": [["Bi", "4c", 0.0994, 0.25, 0.0137], ["Zn", "4c", 0.3983, 0.25, 0.1938], ["Zn", "4c", 0.4083, 0.25, 0.7996], ["P", "4c", 0.1984, 0.25, 0.4744], ["O", "4c", 0.2449, 0.25, 0.2907], ["O", "4c", 0.293, 0.25, 0.6062], ["O", "8d", 0.0057, 0.5027, 0.8277], ["O", "8d", 0.1259, 0.0067, 0.494]], "relaxed_in": "r²SCAN", "starting_structure": "a calculated one from the Materials Project"}, "values": {"refractive_index_at_long_wavelengths": 1.91, "electronic_permittivity": 3.65, "refractive_index_at_589_nm": 1.95, "refractive_index_at_589_nm_by_polarisation": {"along a": 1.9, "along b": 1.98, "along c": 1.96}, "birefringence_at_long_wavelengths": 0.064, "birefringence_at_589_nm": 0.073, "abbe_number": 39, "onset_of_direct_absorption_at_1_per_μm_eV": 4.71, "onset_above_band_gap_eV": 0.16, "onset_of_direct_absorption_at_10_per_μm_eV": 5.93, "direct_absorption_at_589_nm_per_μm": 0, "efficiency_of_an_ideal_solar_cell_0.5_μm_thick_by_direct_absorption_percent": 0.0}, "ground_state": {"method": "r²SCAN", "program": "dft", "energy_above_hull_meV_per_atom": 11, "magnetic_order": "none"}, "notes_on_the_results": {"notes": ["Every transition is moved up by 1.13 eV, which makes the least direct gap 4.67 eV, as in HSE06. The band gap in HSE06 is 4.55 eV, and without phonons nothing is absorbed between the two.", "The transition across r²SCAN's least direct gap, at a point near k = (0, 0, 0.42), is weak: its Kane energy 2|p|²/m is 0.27 eV, as a mean over polarisations (0.00 along a, 0.82 along b and 0.00 along c). That is summed over the 2 transitions within about 0.03 eV of the lowest. The first transition at that point whose mean Kane energy is 1 eV or more lies 1.27 eV higher.", "Some polarisation reaches 1 per μm at 4.67 eV, and at 5.65 eV all of them do, a spread of 0.98 eV. By axis, it is first reached at 5.31 eV along a, 4.67 eV along b and 5.65 eV along c.", "Up to 12 eV, the mean ε₂, smoothed, has peaks of 5.0 at 7.0 eV and 4.3 at 8.1 eV.", "Spin–orbit coupling, which is left out, narrows the least direct gap by 0.35 eV, and may move the onsets by as much.", "The remaining notes are on the crystal's structure and ground state.", "The ground state's band edges weren't searched for again with spin–orbit coupling, so its gap with that may be too wide.", "Without spin–orbit coupling, a wide gap in r²SCAN of an oxide of Bi is typically within about 10% of the measured edge of absorption."]}, "run_times": {"this_property": ["HSE06 single point with band energies (40 atoms, 18 k-points, bands at 4 k-points): 59 s on 16 vCPUs (AMD EPYC).", "r²SCAN single point with independent-particle optics, 2 runs (40 atoms, 36 k-points): 63 s (1 k-point for the optics, 66 empty bands) and 20 min (110 empty bands) on 4 vCPUs (AMD EPYC).", "Together these used 1.7 vCPU-hours."]}}